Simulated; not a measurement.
{"material": "In₀.₆₈₇₅Ga₀.₃₁₂₅As₀.₀₆₂₅P₀.₇₅Sb₀.₁₈₇₅/CdS on InP(110)", "family": "junctions between semiconductors of different families", "design": {"substrate": "InP", "face": "110", "first": "In0.6875Ga0.3125As0.0625P0.75Sb0.1875", "second": "CdS"}, "junction": "In₀.₆₈₇₅Ga₀.₃₁₂₅As₀.₀₆₂₅P₀.₇₅Sb₀.₁₈₇₅/CdS on InP(110)", "substrate": "InP", "face": "110", "method": "VASP. Each layer is strained to the substrate's lattice and relaxed in r²SCAN+rVV10. Its band edges are HSE06's, plus the shift that spin–orbit coupling gives the valence edge in r²SCAN. A superlattice of the two, relaxed in r²SCAN, lines them up. An alloy's conduction edge is the centre of its lowest unfolded valley. Its valence edge comes from the centre of its cell's three top levels, split again by the standard three-band formula, with its parents' calculated splitting under this strain and the cell's own strength of spin–orbit coupling.", "check_against_measurements": {"summary": "Against 14 measured junctions between families, the barrier for holes missed by 0.38 eV on average and by up to 0.75. Ten have germanium or its tin alloy as one side, six of them from one laboratory, and all ten steps came out too large in size. Only two join a III–V to a II–VI, and both came out about 0.2 eV too small. The other two, with silicon and copper chloride, came out 0.6 eV too small, and silicon-rich layers were left out of these rules after that was seen. Ten were measured on (001), where the offset depends on the interface's make-up, and all were calculated on (110). Barriers for electrons missed by 0.34 on average, their changes were no better than predicting none, and the gaps weren't scored.", "properties": {"barrier for holes": {"bar": "missed, with values 0.38 eV off on average against a bar of 0.34, though its error in a change is 0.17 where predicting no change has 0.49", "least_change_taken_as_resolved": "0.65 eV"}}, "failed": {"barrier for electrons": "an error in a change of 0.34 eV, against a bar of 0.17 and 0.33 for predicting no change"}}, "limits": "The atoms are at rest and the interfaces abrupt. Each layer is taken as coherent and uniform, whether or not it could be grown so. This method's gaps are mostly too small, by up to about 0.3 eV in cubic III–V compounds, 0.5 in cubic II–VI ones and 0.9 in ZnO, so it can close a narrow gap that is really open. Real interfaces between families mix and dope each other, which is left out. Against the centre of the top levels in cells of 256 atoms, in r²SCAN without spin–orbit coupling, an alloy's valence edge was mostly within 0.04 eV, but up to 0.12 too low in alloys of very unlike anions, whose highest, partly localised level lay up to 0.18 above it. The small cell also mixes the valleys, so the conduction edge can lie 0.3 eV above the cell's lowest level, and is then uncertain by about 0.1.", "definition": "A barrier is the step in energy that a carrier meets in passing from the first layer into the second, as the mean of the superlattice's two interfaces. For electrons it is the second layer's conduction edge less the first's, and for holes the first layer's valence edge less the second's.", "barriers_eV": {"HSE06": {"electrons": -0.225, "holes": 1.241}, "HSE06 with spin–orbit coupling": {"electrons": -0.225, "holes": 1.329}}, "alignment_as_calculated": "of type II, with electrons in the second layer and holes in the first, whose edges lie 0.76 eV apart, though its smaller barrier is near enough to zero for the method's error to change the type", "first_layer": {"material": "In0.6875Ga0.3125As0.0625P0.75Sb0.1875", "cell": "one special quasirandom structure of 32 atoms", "unstrained_a_by_Vegards_law_A": 5.88, "mean_strain_in_plane_percent": 0.09, "strain_along_growth_axis_percent": -0.02, "mean_tensile_stress_in_plane_GPa": 0.3, "mean_bond_lengths_A": {"Ga–As": 2.479, "Ga–P": 2.412, "Ga–Sb": 2.615, "In–As": 2.624, "In–P": 2.557, "In–Sb": 2.747}, "band_gap_eV": {"HSE06": 1.078, "HSE06 with spin–orbit coupling": 0.983}, "HSE06_valleys_above_conduction_edge_eV": {"Γ": [0.0], "L": [0.69, 0.66, 0.64, 0.64], "X": [0.96, 0.96, 0.82], "Δ": [0.99, 0.99, 0.85]}, "splitting_of_top_two_valence_bands_from_its_parents_under_this_strain_eV": 0.006, "small_cells_own_highest_level_above_the_valence_edge_eV": 0.085, "structure_before_relaxing": {"cell_A": [[8.323, 0.0, 0.0], [0.0, 11.77, 0.0], [0.0, 0.0, 8.311]], "symbols": ["In", "P", "In", "P", "Ga", "P", "Ga", "P", "In", "P", "In", "P", "In", "P", "In", "P", "Ga", "Sb", "In", "P", "Ga", "P", "In", "P", "In", "Sb", "In", "Sb", "In", "As", "Ga", "P"], "positions_A": [[0.0, 0.0, 1.039], [0.0, 1.471, 3.117], [2.081, 2.942, 3.117], [2.081, 4.414, 1.039], [0.0, 0.0, 5.195], [0.0, 1.471, 7.272], [2.081, 2.942, 7.272], [2.081, 4.414, 5.195], [0.0, 5.885, 1.039], [0.0, 7.356, 3.117], [2.081, 8.828, 3.117], [2.081, 10.299, 1.039], [0.0, 5.885, 5.195], [0.0, 7.356, 7.272], [2.081, 8.828, 7.272], [2.081, 10.299, 5.195], [4.161, 0.0, 1.039], [4.161, 1.471, 3.117], [6.242, 2.942, 3.117], [6.242, 4.414, 1.039], [4.161, 0.0, 5.195], [4.161, 1.471, 7.272], [6.242, 2.942, 7.272], [6.242, 4.414, 5.195], [4.161, 5.885, 1.039], [4.161, 7.356, 3.117], [6.242, 8.828, 3.117], [6.242, 10.299, 1.039], [4.161, 5.885, 5.195], [4.161, 7.356, 7.272], [6.242, 8.828, 7.272], [6.242, 10.299, 5.195]]}, "structure_after_relaxing": {"cell_A": [[8.323, 0.0, 0.0], [0.0, 11.77, 0.0], [0.0, 0.0, 8.314]], "symbols": ["In", "P", "In", "P", "Ga", "P", "Ga", "P", "In", "P", "In", "P", "In", "P", "In", "P", "Ga", "Sb", "In", "P", "Ga", "P", "In", "P", "In", "Sb", "In", "Sb", "In", "As", "Ga", "P"], "positions_A": [[0.109, 0.16, 1.023], [0.019, 1.397, 3.262], [1.981, 3.005, 3.152], [2.022, 4.281, 0.878], [0.02, 0.045, 5.267], [0.107, 1.488, 7.167], [2.046, 2.856, 7.226], [2.036, 4.314, 5.352], [0.002, 5.918, 0.969], [0.047, 7.351, 3.128], [1.983, 9.02, 3.139], [2.111, 10.394, 0.993], [0.025, 5.896, 5.245], [-0.073, 7.463, 7.241], [2.037, 8.902, 7.245], [2.037, 10.478, 5.239], [4.006, 0.007, 0.859], [4.157, 1.319, 3.126], [6.358, 2.964, 3.134], [6.307, 4.34, 0.99], [4.147, -0.081, 5.358], [4.03, 1.423, 7.246], [6.246, 2.815, 7.255], [6.295, 4.371, 5.241], [4.163, 5.716, 0.892], [4.122, 7.308, 3.127], [6.352, 8.901, 3.29], [6.183, 10.34, 0.928], [4.146, 5.697, 5.316], [4.251, 7.446, 7.229], [6.31, 8.825, 7.142], [6.289, 10.424, 5.357]]}}, "second_layer": {"material": "CdS", "cell": "four atoms", "unstrained_a_by_Vegards_law_A": 5.863, "mean_strain_in_plane_percent": 0.38, "strain_along_growth_axis_percent": -0.43, "mean_tensile_stress_in_plane_GPa": 0.3, "mean_bond_lengths_A": {"Cd–S": 2.541}, "band_gap_eV": {"HSE06": 2.094, "HSE06 with spin–orbit coupling": 2.087}, "HSE06_valleys_above_conduction_edge_eV": {"Γ": [-0.0], "L": [1.93, 1.93, 1.98, 1.98], "X": [2.35, 2.35, 2.36], "Δ": [2.46, 2.46, 2.47]}, "r2SCAN_splitting_of_top_two_valence_bands_eV": 0.024, "structure_before_relaxing": {"cell_A": [[4.161, 0.0, 0.0], [0.0, 5.885, 0.0], [0.0, 0.0, 4.136]], "symbols": ["Cd", "S", "Cd", "S"], "positions_A": [[0.0, 0.0, 1.034], [0.0, 1.471, 3.102], [2.081, 2.942, 3.102], [2.081, 4.414, 1.034]]}, "structure_after_relaxing": {"cell_A": [[4.161, 0.0, 0.0], [0.0, 5.885, 0.0], [0.0, 0.0, 4.128]], "symbols": ["Cd", "S", "Cd", "S"], "positions_A": [[0.0, -0.005, 1.032], [-0.0, 1.477, 3.096], [2.081, 2.937, 3.096], [2.081, 4.419, 1.032]]}}, "superlattice_before_relaxing": {"cell_A": [[8.323, 0.0, 0.0], [0.0, 11.77, 0.0], [0.0, 0.0, 33.139]], "symbols": ["In", "P", "In", "P", "Ga", "P", "Ga", "P", "In", "P", "In", "P", "In", "P", "In", "P", "Ga", "Sb", "In", "P", "Ga", "P", "In", "P", "In", "Sb", "In", "Sb", "In", "As", "Ga", "P", "In", "P", "In", "P", "Ga", "P", "Ga", "P", "In", "P", "In", "P", "In", "P", "In", "P", "Ga", "Sb", "In", "P", "Ga", "P", "In", "P", "In", "Sb", "In", "Sb", "In", "As", "Ga", "P", "Cd", "S", "Cd", "S", "Cd", "S", "Cd", "S", "Cd", "S", "Cd", "S", "Cd", "S", "Cd", "S", "Cd", "S", "Cd", "S", "Cd", "S", "Cd", "S", "Cd", "S", "Cd", "S", "Cd", "S", "Cd", "S", "Cd", "S", "Cd", "S", "Cd", "S", "Cd", "S", "Cd", "S", "Cd", "S", "Cd", "S", "Cd", "S", "Cd", "S", "Cd", "S", "Cd", "S", "Cd", "S", "Cd", "S", "Cd", "S", "Cd", "S", "Cd", "S"], "positions_A": [[0.109, 0.16, 1.023], [0.019, 1.397, 3.262], [1.981, 3.005, 3.152], [2.022, 4.281, 0.878], [0.02, 0.045, 5.267], [0.107, 1.488, 7.167], [2.046, 2.856, 7.226], [2.036, 4.314, 5.352], [0.002, 5.918, 0.969], [0.047, 7.351, 3.128], [1.983, 9.02, 3.139], [2.111, 10.394, 0.993], [0.025, 5.896, 5.245], [8.25, 7.463, 7.241], [2.037, 8.902, 7.245], [2.037, 10.478, 5.239], [4.006, 0.007, 0.859], [4.157, 1.319, 3.126], [6.358, 2.964, 3.134], [6.307, 4.34, 0.99], [4.147, 11.689, 5.358], [4.03, 1.423, 7.246], [6.246, 2.815, 7.255], [6.295, 4.371, 5.241], [4.163, 5.716, 0.892], [4.122, 7.308, 3.127], [6.352, 8.901, 3.29], [6.183, 10.34, 0.928], [4.146, 5.697, 5.316], [4.251, 7.446, 7.229], [6.31, 8.825, 7.142], [6.289, 10.424, 5.357], [0.109, 0.16, 9.337], [0.019, 1.397, 11.576], [1.981, 3.005, 11.466], [2.022, 4.281, 9.192], [0.02, 0.045, 13.581], [0.107, 1.488, 15.481], [2.046, 2.856, 15.54], [2.036, 4.314, 13.666], [0.002, 5.918, 9.283], [0.047, 7.351, 11.441], [1.983, 9.02, 11.453], [2.111, 10.394, 9.307], [0.025, 5.896, 13.559], [8.25, 7.463, 15.554], [2.037, 8.902, 15.559], [2.037, 10.478, 13.553], [4.006, 0.007, 9.173], [4.157, 1.319, 11.44], [6.358, 2.964, 11.447], [6.307, 4.34, 9.304], [4.147, 11.689, 13.672], [4.03, 1.423, 15.56], [6.246, 2.815, 15.569], [6.295, 4.371, 13.554], [4.163, 5.716, 9.205], [4.122, 7.308, 11.441], [6.352, 8.901, 11.604], [6.183, 10.34, 9.242], [4.146, 5.697, 13.629], [4.251, 7.446, 15.543], [6.31, 8.825, 15.456], [6.289, 10.424, 13.67], [0.0, 11.765, 17.659], [0.0, 1.477, 19.723], [2.081, 2.937, 19.723], [2.081, 4.419, 17.659], [0.0, 11.765, 21.787], [0.0, 1.477, 23.851], [2.081, 2.937, 23.851], [2.081, 4.419, 21.787], [0.0, 11.765, 25.915], [0.0, 1.477, 27.979], [2.081, 2.937, 27.979], [2.081, 4.419, 25.915], [0.0, 11.765, 30.043], [0.0, 1.477, 32.107], [2.081, 2.937, 32.107], [2.081, 4.419, 30.043], [0.0, 5.88, 17.659], [0.0, 7.362, 19.723], [2.081, 8.822, 19.723], [2.081, 10.304, 17.659], [0.0, 5.88, 21.787], [0.0, 7.362, 23.851], [2.081, 8.822, 23.851], [2.081, 10.304, 21.787], [0.0, 5.88, 25.915], [0.0, 7.362, 27.979], [2.081, 8.822, 27.979], [2.081, 10.304, 25.915], [0.0, 5.88, 30.043], [0.0, 7.362, 32.107], [2.081, 8.822, 32.107], [2.081, 10.304, 30.043], [4.161, 11.765, 17.659], [4.161, 1.477, 19.723], [6.242, 2.937, 19.723], [6.242, 4.419, 17.659], [4.161, 11.765, 21.787], [4.161, 1.477, 23.851], [6.242, 2.937, 23.851], [6.242, 4.419, 21.787], [4.161, 11.765, 25.915], [4.161, 1.477, 27.979], [6.242, 2.937, 27.979], [6.242, 4.419, 25.915], [4.161, 11.765, 30.043], [4.161, 1.477, 32.107], [6.242, 2.937, 32.107], [6.242, 4.419, 30.043], [4.161, 5.88, 17.659], [4.161, 7.362, 19.723], [6.242, 8.822, 19.723], [6.242, 10.304, 17.659], [4.161, 5.88, 21.787], [4.161, 7.362, 23.851], [6.242, 8.822, 23.851], [6.242, 10.304, 21.787], [4.161, 5.88, 25.915], [4.161, 7.362, 27.979], [6.242, 8.822, 27.979], [6.242, 10.304, 25.915], [4.161, 5.88, 30.043], [4.161, 7.362, 32.107], [6.242, 8.822, 32.107], [6.242, 10.304, 30.043]]}, "superlattice_after_relaxing": {"cell_A": [[8.323, 0.0, 0.0], [0.0, 11.77, 0.0], [0.0, 0.0, 33.139]], "symbols": ["In", "P", "In", "P", "Ga", "P", "Ga", "P", "In", "P", "In", "P", "In", "P", "In", "P", "Ga", "Sb", "In", "P", "Ga", "P", "In", "P", "In", "Sb", "In", "Sb", "In", "As", "Ga", "P", "In", "P", "In", "P", "Ga", "P", "Ga", "P", "In", "P", "In", "P", "In", "P", "In", "P", "Ga", "Sb", "In", "P", "Ga", "P", "In", "P", "In", "Sb", "In", "Sb", "In", "As", "Ga", "P", "Cd", "S", "Cd", "S", "Cd", "S", "Cd", "S", "Cd", "S", "Cd", "S", "Cd", "S", "Cd", "S", "Cd", "S", "Cd", "S", "Cd", "S", "Cd", "S", "Cd", "S", "Cd", "S", "Cd", "S", "Cd", "S", "Cd", "S", "Cd", "S", "Cd", "S", "Cd", "S", "Cd", "S", "Cd", "S", "Cd", "S", "Cd", "S", "Cd", "S", "Cd", "S", "Cd", "S", "Cd", "S", "Cd", "S", "Cd", "S", "Cd", "S", "Cd", "S"], "positions_A": [[0.087, 0.189, 1.116], [0.012, 1.516, 3.306], [1.989, 3.105, 3.284], [2.018, 4.442, 1.105], [0.02, 0.188, 5.324], [0.109, 1.637, 7.216], [2.05, 3.004, 7.305], [2.038, 4.457, 5.437], [0.003, 5.985, 1.134], [0.042, 7.524, 3.193], [1.991, 9.178, 3.176], [2.105, 10.456, 0.976], [0.02, 6.029, 5.284], [8.249, 7.595, 7.281], [2.037, 9.032, 7.287], [2.038, 10.617, 5.289], [4.036, -0.002, 0.97], [4.163, 1.425, 3.164], [6.352, 3.092, 3.166], [6.308, 4.454, 1.025], [4.145, 11.828, 5.409], [4.032, 1.568, 7.285], [6.246, 2.965, 7.294], [6.289, 4.505, 5.27], [4.162, 5.782, 0.975], [4.147, 7.486, 3.13], [6.364, 9.084, 3.368], [6.198, 10.355, 0.923], [4.145, 5.845, 5.316], [4.249, 7.576, 7.256], [6.31, 8.956, 7.206], [6.289, 10.574, 5.441], [0.098, 0.29, 9.373], [0.022, 1.552, 11.596], [1.991, 3.16, 11.522], [2.025, 4.433, 9.257], [0.018, 0.199, 13.587], [0.103, 1.544, 15.522], [2.06, 2.899, 15.48], [2.026, 4.481, 13.718], [-0.001, 6.059, 9.325], [0.05, 7.508, 11.467], [1.997, 9.163, 11.489], [2.11, 10.534, 9.342], [0.014, 6.082, 13.591], [8.219, 7.596, 15.621], [2.039, 8.954, 15.532], [2.036, 10.616, 13.595], [4.005, 0.144, 9.195], [4.154, 1.456, 11.448], [6.35, 3.11, 11.482], [6.303, 4.488, 9.343], [4.148, 11.821, 13.665], [4.061, 1.558, 15.497], [6.262, 2.893, 15.487], [6.298, 4.546, 13.577], [4.164, 5.867, 9.251], [4.119, 7.429, 11.517], [6.343, 9.029, 11.693], [6.173, 10.463, 9.318], [4.149, 5.873, 13.759], [4.276, 7.599, 15.704], [6.306, 9.0, 15.558], [6.289, 10.574, 13.752], [0.017, 11.775, 17.525], [0.0, 1.36, 19.686], [2.08, 2.818, 19.593], [2.07, 4.25, 17.444], [-0.002, 11.626, 21.733], [-0.001, 1.329, 23.805], [2.079, 2.792, 23.768], [2.078, 4.268, 21.691], [-0.001, 11.625, 25.877], [-0.007, 1.311, 27.958], [2.075, 2.761, 27.916], [2.076, 4.257, 25.855], [0.0, 11.608, 30.042], [0.02, 1.441, 32.046], [2.072, 2.955, 32.201], [2.087, 4.229, 29.988], [-0.006, 5.86, 17.479], [0.006, 7.201, 19.665], [2.079, 8.672, 19.695], [2.087, 10.272, 17.701], [0.005, 5.744, 21.746], [0.002, 7.218, 23.815], [2.078, 8.691, 23.818], [2.08, 10.168, 21.751], [0.002, 5.736, 25.884], [-0.004, 7.203, 27.964], [2.072, 8.679, 27.954], [2.077, 10.162, 25.889], [0.009, 5.677, 30.008], [0.062, 7.222, 32.057], [2.092, 8.813, 32.19], [2.084, 10.162, 30.017], [4.159, 11.789, 17.511], [4.166, 1.361, 19.684], [6.246, 2.813, 19.698], [6.252, 4.301, 17.613], [4.163, 11.628, 21.737], [4.16, 1.327, 23.816], [6.242, 2.789, 23.817], [6.245, 4.286, 21.761], [4.159, 11.623, 25.895], [4.165, 1.315, 27.978], [6.243, 2.78, 27.947], [6.243, 4.268, 25.885], [4.155, 11.633, 30.074], [4.116, 1.358, 32.183], [6.232, 2.881, 32.191], [6.229, 4.247, 30.02], [4.161, 5.811, 17.605], [4.157, 7.212, 19.734], [6.245, 8.668, 19.603], [6.254, 10.239, 17.558], [4.155, 5.73, 21.787], [4.158, 7.228, 23.827], [6.244, 8.685, 23.753], [6.242, 10.157, 21.676], [4.156, 5.721, 25.87], [4.159, 7.225, 27.916], [6.246, 8.681, 27.877], [6.242, 10.164, 25.821], [4.146, 5.695, 29.93], [4.103, 7.184, 31.997], [6.238, 8.605, 31.965], [6.232, 10.162, 29.94]]}, "run_times": ["r²SCAN+rVV10 relaxation of a strained layer in VASP, 2 runs (4 to 32 atoms): 118 to 1,177 s each on 16 vCPUs (AMD EPYC).", "r²SCAN and HSE06 levels of a strained layer in VASP, 2 runs (4 to 32 atoms): 110 to 1,548 s each on 16 vCPUs (AMD EPYC).", "r²SCAN levels of a strained layer, without and with spin–orbit coupling, in VASP, 2 runs (4 to 32 atoms): 64 to 993 s each on 16 vCPUs (AMD EPYC).", "r²SCAN relaxation of the superlattice in VASP (128 atoms): 2,110 s on 60 vCPUs (AMD EPYC)."]}